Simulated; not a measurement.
{"formula": "ScZr4Rh", "space_group": "C2/m", "property": "orbital make-up of the electronic states", "method": {"name": "r²SCAN, with Löwdin's projections of the states", "program": "our DFT code", "known_error": "In our tests on 61 crystals, our DFT code and VASP agreed within 0.05 eV on a centre and 1 point on a share nine times in ten, but another choice of orbitals often changes a share by 10 to 60% of itself, and typically moves a centre by 0.1 eV, or by 0.3 for an early metal's d and 0.7 for a metal's p."}, "notes": ["Our DFT code projects the states on free atoms' orbitals, made orthogonal by Löwdin's method, and our own script averages over energy, so counts and shares are approximate.", "A shell's centre is the mean energy of the middle 80% of its filled states, over all its element's atoms, and its marks are the means around their 10% and 90% points. Its count includes its share of the bonds, so a formally empty shell has one too.", "Energies are from the Fermi level, and states are counted down to −12 eV, or −17 for Sc 3d and Zr 4d. A shell may have gaps between its marks, so its centre is a mean and needn't be a level. Weight in a distant band can pull a mark far out, and the centre too.", "Densities of states are of both spins, and are converged to about 5%, except beside narrow peaks and in dips. Those at the Fermi level are averaged over about 0.1 eV, so beside a steep edge they take in its tail.", "The rest of the states lies in shells that aren't named, such as most elements' outer s, or in no orbital, as between the atoms. Most metals' empty p shells aren't projected on, so their neighbours' counts and shares take in part of that weight.", "The d shell of Sc is wide enough to take in part of the neighbours' states, so its weight in the filled states and at the Fermi level can be too high."], "structure": {"cell": {"a": 10.42, "b": 4.892, "c": 5.991, "beta": 123.64}, "sites": [["Sc", "2a", 0, 0, 0], ["Zr", "4i", 0.2928, 0, 0.6532], ["Zr", "4i", 0.3507, 0, 0.1924], ["Rh", "2c", 0, 0, 0.5]], "relaxed_in": "r²SCAN", "starting_structure": "a calculated one from the Alexandria database"}, "values": {"filled_shells": {"Sc 3d": {"electrons_per_atom": 1.7, "centre_eV": -1.43, "lower_mark_eV": -3.1, "upper_mark_eV": -0.3}, "Zr 4d": {"electrons_per_atom": 3.1, "centre_eV": -1.66, "lower_mark_eV": -3.5, "upper_mark_eV": -0.4}, "Rh 4d": {"electrons_per_atom": 8.3, "centre_eV": -3.14, "lower_mark_eV": -3.7, "upper_mark_eV": -1.9}}, "states_at_the_fermi_level_per_eV_per_atom": 0.73, "mean_states_per_eV_per_atom_in_ranges_from_the_fermi_level": {"−1.5 to 0 eV": 0.95, "−0.3 to 0 eV": 0.79, "0 to 0.3 eV": 0.89, "0 to 1.5 eV": 1.21}, "shares_at_the_fermi_level_percent": {"Zr 4d": 68, "Sc 3d": 10, "Rh 4d": 6, "the rest": 16}, "states_at_the_fermi_level_per_eV_per_atom_of_its_element": {"Sc 3d": 0.46, "Zr 4d": 0.74, "Rh 4d": 0.25}}, "ground_state": {"method": "r²SCAN", "program": "our DFT code", "energy_above_hull_meV_per_atom": 94, "magnetic_order": "none"}, "notes_on_the_results": {"notes": ["Within 1.5 eV of the Fermi level the density of states, per eV and atom and averaged over about 0.1 eV, is highest (1.62) at +0.80 eV. Within 1.5 eV of the Fermi level it is lowest (0.73) at the Fermi level."]}, "run_times": {"this_property": ["Our DFT code, r²SCAN single point with density of states (6 atoms, 9×9×9 k-mesh, 17×17×17 k-mesh for the density of states): 38 s on 16 vCPUs (AMD EPYC)."]}}